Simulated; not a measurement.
{"formula": "HfS2", "space_group": "P-3m1", "property": "a dopant's or impurity's charge states, levels and formation energy", "of": {"defect": "interstitial Au"}, "series": ["Guests between the atoms in HfS2 (P-3m1)", "Au between the atoms in different crystals"], "results": {"r²SCAN+rVV10": {"method": {"name": "r²SCAN+rVV10 supercell at one k-point, searched from several starting structures in PBEsol, corrected for its size, and set against HSE06's band edges, with the energies of the states that are stable or nearly so from a larger supercell of 108 atoms at four k-points", "program": "VASP 6.6.1 for the supercells and the alignment of the band edges, and our DFT code for the host's permittivities, gap in HSE06 and competing phases, with our own scripts for the search, the relaxations and the size correction", "known_error": "As it's run here, against 10 measured levels of interstitials (all in Si or Ge), this method was 0.08 eV off on average, or 7% of the gap (18% at worst), where guessing mid-gap is 27% off. Any that it didn't find in the gap (2) count as at its edge. That passed our mark. As it's run here, against 33 measured levels of 4d and 5d metals on a site (21 in Si or Ge), this method was 0.18 eV off on average, or 14% of the gap (35% at worst), and mostly too high, where guessing mid-gap is 26% off. Any that it didn't find in the gap (5) count as at its edge. That passed our mark. The tests of the method as it's run here weren't blind: the calculation, and our rules for which values count, were refined after results on those cases had been seen, though nothing was fitted to them. Formation energies were checked only for 8 interstitial 3d metals in Si, and were 0.43 eV (16%) from measured ones on average, and mostly too low.", "formation_energies": "They are VASP's, all raised by 0.01 eV, which is our DFT code's difference from it on single points at a charge of +1, each with its own elements. That is because VASP's PAW files here are lighter."}, "values": {"host_band_gap_in_HSE06_eV": 1.85, "stable_charges": [1], "further_charges_may_be_stable": true, "transition_levels": [], "formation_energy_with_fermi_level_at_valence_band_top_eV": {"+1": 0.13}, "formation_energy_with_fermi_level_in_mid_gap_eV": 1.06, "growth_for_these_energies": {"favours_the_defect": "most", "chemical_potentials_from_elements_at_0_K_eV": {"Au": 0.0}, "in_equilibrium_with": ["elemental Au"]}}, "bader_charges": {"method": "Bader's partition of r²SCAN+rVV10's density in our DFT code, on VASP's structures and spins, in units of e. They are usually much smaller than formal charges.", "by_the_cell's_charge": {"+3": {"guest": 0.51, "nearest_neighbours": [{"element": "S", "count": 6, "mean_charge": -0.98, "in_the_perfect_crystal": -1.12}]}, "+1": {"nearest_neighbours": [{"element": "Hf", "count": 2, "mean_charge": 2.24, "in_the_perfect_crystal": 2.25}, {"element": "S", "count": 6, "mean_charge": -1.08, "in_the_perfect_crystal": -1.12}]}}}, "second_code": {"method": "Our DFT code repeated the stable states in r²SCAN+rVV10 as single points on VASP's structures and spins, with its own PAW files and its own energies of the elements. It then searched each for a lower electronic state, with the spin free and the atoms held. The structures, the band edges, any change in a larger supercell and any hydrogen-like estimate are taken from the first calculation, so those aren't checked.", "formation_energy_from_the_elements_in_mid_gap": {"VASP_eV": 1.04, "dft_eV": 1.06, "difference_as_percent": 1.4}, "search_by_charge": {"+3": "It found no state more than 0.05 eV lower.", "+1": "It found no state more than 0.05 eV lower."}}}, "HSE06": {"method": {"name": "HSE06 supercell at one k-point, with the atoms relaxed from where r²SCAN+rVV10 left them after a search in PBEsol, and corrected for its size, with r²SCAN+rVV10's changes of energy in a larger supercell of 108 atoms at four k-points", "program": "Our DFT code, after the semilocal runs in VASP 6.6.1, with our own scripts for the search, the relaxations and the size correction", "known_error": "As it's run here, against 9 measured levels of interstitials (all in Si or Ge), this method was 0.13 eV off on average, or 12% of the gap (28% at worst), where guessing mid-gap is 26% off. Any that it didn't find in the gap (2) count as at its edge. That missed our pass mark, since it lacked over a fifth of the levels. It gave no value for 1 more. As it's run here, against 33 measured levels of 4d and 5d metals on a site (21 in Si or Ge), this method was 0.12 eV off on average, or 10% of the gap (32% at worst), and mostly too high, where guessing mid-gap is 26% off. Any that it didn't find in the gap (6) count as at its edge. That passed our mark. The tests of the method as it's run here weren't blind: the calculation, and our rules for which values count, were refined after results on those cases had been seen, though nothing was fitted to them."}, "values": {"host_band_gap_eV": 1.86, "stable_charges": null, "transition_levels": [{"charges": "+3/+1", "above_valence_band_eV": null, "below_conduction_band_eV": null}, {"charges": "+1/0", "above_valence_band_eV": null, "below_conduction_band_eV": null}]}}, "DD-RSH-CAM": {"method": {"name": "DD-RSH-CAM supercell at one k-point, with the atoms relaxed from where r²SCAN+rVV10 left them after a search in PBEsol, and corrected for its size, with r²SCAN+rVV10's changes of energy in a larger supercell of 108 atoms at four k-points", "program": "Our DFT code, after the semilocal runs in VASP 6.6.1, with our own scripts for the search, the relaxations and the size correction", "known_error": "As it's run here, against 9 measured levels of interstitials (all in Si or Ge), this method was 0.23 eV off on average, or 20% of the gap (54% at worst), and mostly too high, where guessing mid-gap is 26% off. Any that it didn't find in the gap (2) count as at its edge. That missed our pass mark, since it lacked over a fifth of the levels. It gave no value for 1 more. As it's run here, against 31 measured levels of 4d and 5d metals on a site (21 in Si or Ge), this method was 0.17 eV off on average, or 13% of the gap (32% at worst), and mostly too high, where guessing mid-gap is 25% off. Any that it didn't find in the gap (6) count as at its edge. That passed our mark. It gave no value for 2 more. The tests of the method as it's run here weren't blind: the calculation, and our rules for which values count, were refined after results on those cases had been seen, though nothing was fitted to them."}, "values": {"host_band_gap_eV": 2.07, "stable_charges": null, "transition_levels": [{"charges": "+3/+1", "above_valence_band_eV": null, "below_conduction_band_eV": null}, {"charges": "+1/0", "above_valence_band_eV": null, "below_conduction_band_eV": null}]}}}, "formation_energy_from_the_elements_in_mid_gap": {"about": "The guest comes from its element at 0 K, and any atom that it replaces returns to its own, so no compound limits their chemical potentials. The Fermi level is in the middle of HSE06's gap, and each method has its own lowest charge there. The elements have r²SCAN's structures and magnetic orders in each method, but for weak moments and moves worth under 0.05 eV, and any change that r²SCAN found in a larger supercell is added in each. Unless it's noted otherwise, the r²SCAN and rev-vdW-DF2 values are VASP's, shifted by our DFT code's difference from it on single points in r²SCAN. The HSE06 value comes from the same code and supercells as its levels, with no dispersion forces. The rev-vdW-DF2 value comes from single points in VASP on r²SCAN's structures and spins, at each charge within 0.5 eV of the lowest in r²SCAN. HSE06's and rev-vdW-DF2's formation energies haven't been checked against measurements.", "r²SCAN+rVV10": {"program": "VASP, shifted towards our DFT code", "charge": 1, "energy_eV": 1.06}, "HSE06": {"no_value": "It isn't settled in this method."}, "rev-vdW-DF2": {"program": "VASP, shifted towards our DFT code", "charge": 1, "energy_eV": 0.95}, "agreement": {"on_the_sign": "they agree", "spread_eV": 0.11, "spread_as_percent_of_the_mean_size": 11}}, "explaining_quantities": {"about": "These are for the first supercell, and the charges that came out stable, except those whose energy is only an estimate. Each functional relaxes from the last one's structure, and stops once it's predicted to gain under 8 meV more (16 in r²SCAN, after its first step), so distances may be a few hundredths of an Å off its own minimum, or still the last one's. One k-point can split bonds that should be equal, by as much as 6% for a soft centre in a narrow gap, and so a splitting of that size doesn't show a real distortion. A guest's move off its site may be false too. Orbitals are Kohn–Sham ones at the supercell's one k-point, which misses the band edges, and count from that functional's own valence-band top with no correction for the cell's charge, so they aren't transition levels. The nearest atoms needn't all be bonded.", "host_band_edges_on_r²SCAN+rVV10's_structure_with_the_mean_potentials_aligned": {"r²SCAN+rVV10": {"valence_band_top_eV": 0.0, "conduction_band_bottom_eV": 1.35}, "HSE06": {"valence_band_top_eV": -0.3, "conduction_band_bottom_eV": 1.55}}, "host_static_permittivity_in_r²SCAN_principal_values": [5.4, 35.5, 35.5], "r²SCAN+rVV10": {"moments_and_shares": "within VASP's atomic spheres", "by_charge": {"+3": {"is_settled": false, "nearest_atoms_Å": {"S": [2.44, 2.44, 2.44, 2.44, 2.83, 2.83]}, "largest_move_of_a_host_atom_Å": 0.37, "the_cell's_moment_μB": 0, "highest_filled_orbital": {"eV": -0.24, "percent_on_the_guest": 3}, "lowest_empty_orbital": {"eV": 0.26, "percent_on_the_guest": 29}}, "+1": {"nearest_atoms_Å": {"S": [2.61, 2.62, 2.64, 2.65, 2.65, 2.67], "Hf": [3.08, 3.1]}, "largest_move_of_a_host_atom_Å": 0.15, "the_cell's_moment_μB": 0, "highest_filled_orbital": {"eV": 0.07, "percent_on_the_guest": 32}, "lowest_empty_orbital": {"eV": 1.5, "percent_on_the_guest": 2}}}}, "HSE06": {"moments_and_shares": "Hirshfeld's and Voronoi's, in our DFT code", "by_charge": {"+3": {"is_settled": false, "nearest_atoms_Å": {"S": [2.41, 2.41, 2.42, 2.42, 2.83, 2.83]}, "largest_move_of_a_host_atom_Å": 0.39, "the_cell's_moment_μB": 0, "highest_filled_orbital": {"eV": -0.26, "percent_on_the_guest": 1}, "lowest_empty_orbital": {"eV": 0.76, "percent_on_the_guest": 22}}, "+1": {"is_settled": false, "nearest_atoms_Å": {"S": [2.61, 2.62, 2.64, 2.65, 2.65, 2.67], "Hf": [3.1, 3.11]}, "largest_move_of_a_host_atom_Å": 0.16, "the_cell's_moment_μB": 0, "highest_filled_orbital": {"eV": 0.03, "percent_on_the_guest": 21}, "lowest_empty_orbital": {"eV": 2.04, "percent_on_the_guest": 2}}}}, "DD-RSH-CAM": {"moments_and_shares": "Hirshfeld's and Voronoi's, in our DFT code", "by_charge": {"+3": {"is_settled": false, "nearest_atoms_Å": {"S": [2.42, 2.42, 2.42, 2.42, 2.83, 2.83]}, "largest_move_of_a_host_atom_Å": 0.39, "the_cell's_moment_μB": 0, "highest_filled_orbital": {"eV": -0.26, "percent_on_the_guest": 1}, "lowest_empty_orbital": {"eV": 0.93, "percent_on_the_guest": 21}}, "+1": {"is_settled": false, "nearest_atoms_Å": {"S": [2.61, 2.62, 2.64, 2.65, 2.65, 2.67], "Hf": [3.1, 3.12]}, "largest_move_of_a_host_atom_Å": 0.17, "the_cell's_moment_μB": 0, "highest_filled_orbital": {"eV": -0.08, "percent_on_the_guest": 15}, "lowest_empty_orbital": {"eV": 2.24, "percent_on_the_guest": 1}}}}}, "structure": {"host": {"relaxed_in": "r²SCAN+rVV10", "relaxed_by": "our DFT code", "cell": {"a": 3.63, "c": 5.88}, "sites": [["Hf", "1a", 0, 0, 0], ["S", "2d", "1/3", "2/3", 0.2446]], "starting_structure": "a calculated one from the Materials Project"}, "defect_in_r²SCAN+rVV10": {"supercell_vectors_Å": [[10.891, 0.0, 0.0], [5.446, 9.432, 0.0], [0.0, 0.0, 11.76]], "the_16_nearest_atoms_from_the_guest_by_charge_Å": {"+3, not settled": [["S", -1.73, -0.84, -1.5], ["S", 1.73, 0.84, 1.5], ["S", -1.73, 0.83, 1.51], ["S", 1.73, -0.83, -1.51], ["S", 0.0, -2.31, 1.63], ["S", 0.0, 2.31, -1.63], ["Hf", 0.01, 0.25, -3.2], ["Hf", -0.01, -0.25, 3.21], ["S", 0.0, 3.97, 1.47], ["S", 0.0, -3.97, -1.47], ["S", -3.59, -2.31, 1.48], ["S", 3.59, 2.31, -1.48], ["S", -3.6, 2.31, -1.48], ["S", 3.6, -2.31, 1.48], ["Hf", 1.8, 3.01, 2.97], ["Hf", -1.8, -3.01, -2.97]], "+1": [["S", -1.8, 1.05, 1.57], ["S", -1.79, -1.07, -1.58], ["S", 0.04, 2.11, -1.58], ["S", 0.04, -2.13, 1.57], ["S", 1.87, 1.04, 1.56], ["S", 1.87, -1.07, -1.57], ["Hf", 0.04, -0.02, 3.08], ["Hf", 0.04, -0.01, -3.1], ["S", -3.57, 2.08, -1.53], ["S", -3.58, -2.1, 1.52], ["S", 0.04, 4.16, 1.52], ["S", 0.04, -4.19, -1.54], ["S", 3.66, 2.08, -1.53], ["S", 3.66, -2.1, 1.52], ["Hf", -3.62, -0.03, 2.98], ["Hf", -3.62, -0.01, -2.99]]}}}, "notes": {"on all the methods": ["Charges from +3 to +1 were calculated, in a supercell of 54 atoms whose images lie 10.9 Å apart. There, at one mean-value k-point, away from Γ, VASP relaxed 86 defect structures with PBEsol, and then, with r²SCAN+rVV10, the best at each charge that the defect held. A relaxation stops, often at its first step in the second functional, once it is predicted to gain under 4 meV more in the first or 8 meV in the second (16 after its first step), and that gain is counted. One that runs out of steps may have up to 50 meV left. The size correction (after Kumagai and Oba) uses a static permittivity of 5 to 36 by axis. Of the structures in PBEsol, 72 began from random places, at charges of +3, +2 and +1, and 37 of these came to no usable end. An earlier best structure at each such charge was also relaxed further in PBEsol, towards a tolerance of 0.2 meV. Where PBEsol left other forms near the best there, the lowest few were relaxed in r²SCAN+rVV10 too. That stage found no clearly lower state that is counted. Since the first supercell's size can decide between close structures, three more of them, at charges of +2 and +1, were relaxed in r²SCAN+rVV10 in a larger one too. No clearly lower state came of that.", "Only its likeliest places and some random ones were calculated, so a lower one may have been missed.", "A guest that takes a host atom's site, and leaves that atom between the others, can count as this defect too, but the search often misses such forms. The values aren't compared with those of the two as separate defects, which may cost less.", "Only the nearest neighbours are listed, so longer bonds may be left out.", "Every value leaves out spin–orbit coupling, which in r²SCAN+rVV10 hardly changes the host's gap. It is strong in the 5d shell of Au, so any level or spin that involves that shell is less sure.", "The host was relaxed with its symmetry kept. On a coarser k-mesh that both codes took, VASP's gap with the supercell's PAW files differs from our DFT code's in HSE06 by −0.019 eV (−1.0%), and in DD-RSH-CAM by −0.070 eV (−3.4%). The conduction-band bottom is set by our DFT code's gap, so depths below it from VASP's cells would change by as much against VASP's own.", "DD-RSH-CAM's share of exact exchange comes from the electronic permittivity in r²SCAN, and wasn't made self-consistent. Fitted to the screening in the random-phase approximation on r²SCAN's bands, its inverse range is 1.31 Å⁻¹.", "The search can still miss a lower structure. In 91 settled defects of a random sample, twelve further random starting structures at each charge that they held lowered the least energy at some Fermi level by over 0.1 eV in 11, in r²SCAN's first supercell. The median of those falls was 0.4 eV (17% of the gap), and the largest 1.9 eV. Counting unstable charges too, 27 of 424 states fell by over 0.1 eV. This record's search had one more round than was tested there, and how often that still misses a structure wasn't measured.", "To scale any error here, 0.1 eV is 5.4% of this crystal's gap in HSE06. The tests and other runs of ours that the methods' notes cite mostly used earlier builds of the programs."], "on r²SCAN+rVV10": ["Aligned by the mean electrostatic potential, HSE06's valence-band top lies 0.30 eV below r²SCAN+rVV10's, and its conduction-band bottom 0.20 eV above r²SCAN+rVV10's, whose gap is 1.35 eV with the supercell's settings. Unless it is said below, a deep level stays put while those edges move, so its depth changes by that edge's shift.", "With r²SCAN+rVV10, VASP also relaxed the states that are stable or nearly so in a larger supercell, of 108 atoms whose images lie 13.9 Å apart, and corrected them likewise. That changed their energies by +0.39 eV at +2 and +0.08 eV at +1. In that cell they and the perfect crystal were last relaxed with four k-points in place of one, which by itself changed their energies by up to 0.03 eV. One more state was run in that cell, but at a charge of +3, a filled level lies too near an empty one there to be sure that it holds its electrons, so its energy is less sure. The results include those changes, while the structures and the relaxation that follows a capture are the first cell's. Any other charge takes the change of the nearest one that was repeated. Counting from the valence-band top, the first cell alone gave (+3/+2) at 0.45 eV; (+2/+1) at 0.54 eV; (+1/0) not settled. Not all of that is settled. A still larger cell might move (+3/+1) by up to as much again, either way.", "It isn't known whether the defect can turn negative.", "At a charge of +3, it has 6 S at 2.44 to 2.83 Å. At a charge of +1, it has 6 S at 2.61 to 2.67 Å and 2 Hf at 3.09 Å.", "The following capture's numbers are only for information, and aren't settled, since the energy of one of its two charges isn't. At a charge of +3 the defect can capture an electron from the conduction-band bottom, which frees 1.41 eV. The atoms then move, by 5.3 amu^½ Å in mass-weighted distance, and give 0.30 eV to phonons, so the emission peaks at 1.10 eV. Of that relaxation, 0.08 eV is the correction for the cell's size, mostly for the ions' polarisation beyond it. The motion and its forces are only those within the cell. By the forces that set off that motion, the phonons' mean energy is 29 meV, and so the Huang–Rhys factor is 10. That makes the band 0.22 eV wide at half its height in the cold, and 0.31 eV at 300 K. The two states' parabolas cross 1.0 eV up, which is the classical barrier to capture without light. Any error in HSE06's gap passes into these energies. This capture is at the level (+3/+2), 0.45 eV above the valence-band top and 1.41 eV below the conduction-band bottom. That isn't among the levels above, since the state at a charge of +2 misses being stable by 0.12 eV where it comes nearest. In that state, with one unpaired electron and 33% of the atoms' spin on one Au, it has 6 S at 2.52 to 2.77 Å.", "Where Au has a partly filled d or f shell, its levels are less sure, since r²SCAN misplaces such a shell.", "These further numbers aren't settled. With a calculated band mass of 0.63 free-electron masses, a hydrogen-like model would bind the electron at a charge of 0 by roughly 0.024 eV.", "At a charge of +3 the larger supercell gave no usable energy for its lowest state, so that charge's energy and levels aren't settled. Whether a charge more positive than +1 is stable isn't known, since that turns on an energy that this method can't give. No charge more negative than +1 was calculated. The defect may rearrange again to take more carriers, so which of those are stable isn't known.", "These numbers aren't settled, and are only for information. With the Fermi level at the valence-band top, the formation energy came out at −0.54 eV at a charge of +3, −0.09 eV at +2 and 1.96 eV or less at 0. A bound isn't a run's energy, but that of the next charge with a weakly bound carrier added. Counted from the valence-band top, the runs put the level (+3/+1) at 0.33 eV.", "The chemical potentials rest on energies at 0 K in r²SCAN+rVV10, by our DFT code, of the elements, the host and any competing phases, each relaxed within its symmetry and searched for lower magnetic states in small cells. Those phases were picked from lists of known and predicted crystals by earlier calculations and learned potentials' estimates, so one may have been missed. Unmeasured cells that seem to be only the host with a little of the guest weren't counted."], "on HSE06": ["Our DFT code then relaxed the perfect cell and three of the defect's structures in HSE06, on the same lattice but without dispersion forces. The perfect cell's atoms moved by up to 0.01 Å, which gained 0.01 eV, and the defect's structures were given the same moves beforehand. The valence-band top and the gap of 1.86 eV are HSE06's by our DFT code for the crystal's own cell, whose atoms were relaxed likewise, but on a k-mesh and with its symmetry kept. That widened the gap by 0.01 eV.", "The study in r²SCAN has these doubts. At a charge of +3 the larger supercell gave no usable energy for its lowest state, so that charge's energy and levels aren't settled. Whether a charge more positive than +1 is stable isn't known, since that turns on an energy that this method can't give. No charge more negative than +1 was calculated. The defect may rearrange again to take more carriers, so which of those are stable isn't known. The hybrid started only from its structures, so a level beside a charge of +3 and 0 isn't settled here either.", "At each structure's end our DFT code searched for a lower electronic state, with the net spin free. The atoms were held in that search, so it can miss a state that is lower only once they have moved. For the states that count it found none more than 0.03 eV lower.", "With r²SCAN+rVV10, VASP also relaxed the states that are stable or nearly so in a larger supercell, of 108 atoms whose images lie 13.9 Å apart, and corrected them likewise. That changed their energies by +0.39 eV at +2 and +0.08 eV at +1. In that cell they and the perfect crystal were last relaxed with four k-points in place of one, which by itself changed their energies by up to 0.03 eV. One more state was run in that cell, but at a charge of +3, a filled level lies too near an empty one there to be sure that it holds its electrons, so its energy is less sure. HSE06 wasn't run in that cell, and its energies at those charges are given the same changes. A still larger cell might move a level by up to as much again, either way. Any other charge takes the change of the nearest one that was repeated.", "As the Fermi level rises through the gap, the defect's charge seems to go from +3 to +1, then 0. (+3/+1) isn't settled, and came out 0.26 eV above the valence-band top and 1.60 eV below the conduction-band bottom. It takes more than one electron at once (negative U), and there the charge +2 lies 0.13 eV higher. (+1/0) isn't settled: at a charge of 0, its electron might trap itself in so polar a crystal, and no distortion that would trap it was calculated. It isn't known whether the defect can turn negative.", "Counting from the valence-band top, the study from r²SCAN+rVV10's energies, in HSE06's gap of 1.85 eV on r²SCAN's structure, has (+3/+1) at 0.33 eV; (+1/0) not settled. Not all of that study's levels are settled.", "At a charge of +3, it has 6 S at 2.41 to 2.83 Å. At a charge of +1, it has 6 S at 2.61 to 2.67 Å and 2 Hf at 3.10 Å.", "The defect's own relaxation in HSE06 gained 0.03 eV at +3, 0.02 eV at +2 and 0.02 eV at +1.", "The following capture's numbers are only for information, and aren't settled, since one of its two states isn't counted as stable. At a charge of +3 the defect can capture an electron from the conduction-band bottom, which frees 1.48 eV. The atoms then move, by 5.6 amu^½ Å in mass-weighted distance, and give 0.36 eV to phonons, so the emission peaks at 1.11 eV. Of that relaxation, 0.09 eV is the correction for the cell's size, mostly for the ions' polarisation beyond it. The motion and its forces are only those within the cell. By the forces that set off that motion, the phonons' mean energy is 35 meV, and so the Huang–Rhys factor is 10. That makes the band 0.26 eV wide at half its height in the cold, and 0.34 eV at 300 K. The two states' parabolas cross 0.86 eV up, which is the classical barrier to capture without light. Any error in HSE06's gap passes into these energies. This capture is at the level (+3/+2), 0.39 eV above the valence-band top and 1.48 eV below the conduction-band bottom. That isn't among the levels above, since the state at a charge of +2 misses being stable by 0.13 eV where it comes nearest. In that state, with one unpaired electron, it has 6 S at 2.51 to 2.77 Å.", "Where Au has a partly filled d or f shell, its levels are less sure, since its starting structures and spins come from semilocal functionals, and a hybrid too can misplace such a shell. That near the valence-band top, and at so high a charge, (+3/+1) may not lie in the gap at all, given the error of the correction for the cell's size."], "on DD-RSH-CAM": ["Our DFT code then relaxed the perfect cell and three of the defect's structures in DD-RSH-CAM, on the same lattice but without dispersion forces. The perfect cell's atoms moved by up to 0.01 Å, which gained 0.02 eV, and the defect's structures were given the same moves beforehand. The valence-band top and the gap of 2.07 eV are DD-RSH-CAM's by our DFT code for the crystal's own cell, whose atoms were relaxed likewise, but on a k-mesh and with its symmetry kept. That hardly changed the gap. DD-RSH-CAM's share of exact exchange falls from 100% at short range to 13% at long range, which is the inverse of the crystal's electronic permittivity, and is half way between at 0.4 Å. Where a band edge is made of d levels whose shell isn't full, DD-RSH-CAM's gap can be far too wide: by 1 to 3 eV in the monoxides from MnO to NiO (Liu et al., 2020, J. Phys.: Condens. Matter 32, 015502). In our tests it is 0.7 eV too wide in TiO₂, whose shell is empty, and in LiCoO₂, whose cobalt has no moment, it is 6.5 eV where HSE06 gives 4.2.", "The study in r²SCAN has these doubts. At a charge of +3 the larger supercell gave no usable energy for its lowest state, so that charge's energy and levels aren't settled. Whether a charge more positive than +1 is stable isn't known, since that turns on an energy that this method can't give. No charge more negative than +1 was calculated. The defect may rearrange again to take more carriers, so which of those are stable isn't known. The hybrid started only from its structures, so a level beside a charge of +3 and 0 isn't settled here either.", "At each structure's end our DFT code searched for a lower electronic state, with the net spin free. The atoms were held in that search, so it can miss a state that is lower only once they have moved. For the states that count it found none more than 0.03 eV lower.", "With r²SCAN+rVV10, VASP also relaxed the states that are stable or nearly so in a larger supercell, of 108 atoms whose images lie 13.9 Å apart, and corrected them likewise. That changed their energies by +0.39 eV at +2 and +0.08 eV at +1. In that cell they and the perfect crystal were last relaxed with four k-points in place of one, which by itself changed their energies by up to 0.03 eV. One more state was run in that cell, but at a charge of +3, a filled level lies too near an empty one there to be sure that it holds its electrons, so its energy is less sure. DD-RSH-CAM wasn't run in that cell, and its energies at those charges are given the same changes. A still larger cell might move a level by up to as much again, either way. Any other charge takes the change of the nearest one that was repeated.", "As the Fermi level rises through the gap, the defect's charge seems to go from +3 to +1, then 0. (+3/+1) isn't settled, and came out 0.29 eV above the valence-band top and 1.78 eV below the conduction-band bottom. It takes more than one electron at once (negative U), and there the charge +2 lies 0.12 eV higher. (+1/0) isn't settled: at a charge of 0, its electron might trap itself in so polar a crystal, and no distortion that would trap it was calculated. It isn't known whether the defect can turn negative.", "Counting from the valence-band top, the study from r²SCAN+rVV10's energies, in HSE06's gap of 1.9 eV, has (+3/+1) at 0.33 eV; (+1/0) not settled. That puts (+3/+1) 1.52 eV below HSE06's conduction-band bottom. Not all of that study's levels are settled.", "At a charge of +3, it has 6 S at 2.42 to 2.83 Å. At a charge of +1, it has 6 S at 2.61 to 2.67 Å and 2 Hf at 3.11 Å.", "The defect's own relaxation in DD-RSH-CAM gained 0.02 eV at +3, 0.02 eV at +2 and 0.02 eV at +1.", "The following capture's numbers are only for information, and aren't settled, since one of its two states isn't counted as stable. At a charge of +3 the defect can capture an electron from the conduction-band bottom, which frees 1.66 eV. The atoms then move, by 5.6 amu^½ Å in mass-weighted distance, and give 0.35 eV to phonons, so the emission peaks at 1.31 eV. Of that relaxation, 0.09 eV is the correction for the cell's size, mostly for the ions' polarisation beyond it. The motion and its forces are only those within the cell. By the forces that set off that motion, the phonons' mean energy is 34 meV, and so the Huang–Rhys factor is 10. That makes the band 0.26 eV wide at half its height in the cold, and 0.34 eV at 300 K. The two states' parabolas cross 1.2 eV up, which is the classical barrier to capture without light. Any error in DD-RSH-CAM's gap passes into these energies. This capture is at the level (+3/+2), 0.40 eV above the valence-band top and 1.66 eV below the conduction-band bottom. That isn't among the levels above, since the state at a charge of +2 misses being stable by 0.12 eV where it comes nearest. In that state, with one unpaired electron, it has 6 S at 2.51 to 2.77 Å.", "Where Au has a partly filled d or f shell, its levels are less sure, since its starting structures and spins come from semilocal functionals, and a hybrid too can misplace such a shell. That near the valence-band top, and at so high a charge, (+3/+1) may not lie in the gap at all, given the error of the correction for the cell's size."]}, "run_times": ["HSE06 single point, with a search for lower states, in our DFT code, 2 runs (54 to 55 atoms): 239 to 465 s each on 8 vCPUs (AMD EPYC, Intel Xeon).", "HSE06 relaxation, with a search for lower states, in our DFT code, 4 runs (54 to 55 atoms): 226 to 946 s each on 8 vCPUs (AMD EPYC, Intel Xeon).", "HSE06 band edges of the host in our DFT code, 2 runs (3 atoms): 10 to 19 s each on 16 vCPUs (AMD EPYC, Intel Xeon).", "HSE06 relaxation of the host's own cell in our DFT code (3 atoms): 13 s on 8 vCPUs (Intel Xeon).", "DD-RSH-CAM single point, with a search for lower states, in our DFT code, 2 runs (54 to 55 atoms): 421 to 1,431 s each on 8 vCPUs (AMD EPYC, Intel Xeon).", "DD-RSH-CAM relaxation, with a search for lower states, in our DFT code, 4 runs (54 to 55 atoms): 456 to 1,090 s each on 8 vCPUs (AMD EPYC, Intel Xeon).", "DD-RSH-CAM band edges of the host in our DFT code, 2 runs (3 atoms): 7 to 24 s each on 16 vCPUs (AMD EPYC, Intel Xeon).", "DD-RSH-CAM relaxation of the host's own cell in our DFT code (3 atoms): 11 s on 8 vCPUs (AMD EPYC).", "HSE06 single point of a reference in our DFT code (1 atoms): 9 s on 8 vCPUs (AMD EPYC).", "r²SCAN+rVV10 single point, with a search for lower states, in our DFT code, 3 runs (54 to 55 atoms): 68 to 83 s each on 8 vCPUs (AMD EPYC).", "r²SCAN+rVV10 single point of a reference in our DFT code (1 atoms): 5 s on 8 vCPUs (AMD EPYC).", "G₀W₀ of the host in our DFT code (3 atoms): 34 s on 16 vCPUs (Intel Xeon).", "G₀W₀ of a doped supercell in our DFT code, 2 runs (55 atoms): 203 to 240 s each on 16 vCPUs (Intel Xeon)."]}